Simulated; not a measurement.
{"material": "amorphous Ge₂₇S₅₀Te₂₃", "nominal_atomic_percent": {"Ge": 27.0, "S": 50.0, "Te": 23.0}, "how_its_cells_were_made": "A learned potential (a NEP) cooled 6 melts of about 100 atoms (starting temperature 1200 K) at 0.7 K/ps, under 0.3 GPa, and another, PET-MAD, annealed them. VASP, in r²SCAN+rVV10 without spin, then relaxed each glass's atoms and volume at 0 K. The melts were cooled under a load, which was chosen to bring six trial glasses near their measured densities. So fast a quench leaves more disorder than a real glass has, and the composition may really crystallise or unmix.", "cell": "Number 1 of 6. One cell's values scatter about the glass's.", "atoms_in_the_cell": {"Ge": 27, "S": 50, "Te": 23}, "structure": {"method": "A learned potential's quench, last relaxed in r²SCAN+rVV10 by our DFT code.", "cubic_cell_side_angstrom": 14.676, "positions_angstrom": {"Ge": [[6.35, 10.16, 7.45], [10.99, 13.44, 11.29], [4.34, 4.43, 12.45], [8.31, 13.02, 2.67], [4.48, 4.35, 7.11], [7.28, 1.17, 0.68], [2.56, 2.56, 13.97], [11.73, 12.07, 3.3], [12.33, 0.95, 2.9], [13.68, 12.57, 11.91], [7.12, 1.15, 4.07], [6.95, 8.82, 9.88], [7.46, 2.67, 12.8], [1.68, 4.17, 7.59], [11.92, 4.37, 2.75], [14.18, 6.45, 12.4], [3.66, 11.15, 5.46], [13.65, 5.11, 9.79], [2.79, 7.65, 12.85], [2.25, 8.56, 3.77], [0.0, 10.6, 3.65], [2.58, 4.92, 4.27], [10.12, 2.49, 5.06], [7.16, 2.22, 7.36], [9.01, 8.12, 7.1], [8.82, 0.5, 10.5], [0.46, 3.2, 2.11]], "S": [[9.39, 2.23, 7.18], [3.12, 5.74, 8.24], [13.13, 4.53, 11.89], [8.9, 13.55, 12.07], [4.1, 4.1, 14.64], [0.6, 9.0, 5.24], [11.7, 4.05, 4.96], [12.59, 14.43, 12.52], [5.05, 8.77, 8.65], [6.38, 4.16, 11.59], [8.42, 2.91, 3.69], [9.46, 6.17, 6.07], [4.09, 6.46, 11.51], [14.47, 1.46, 3.34], [2.35, 6.57, 2.79], [12.35, 12.42, 5.34], [5.56, 11.92, 6.36], [14.4, 12.72, 9.77], [4.66, 5.09, 5.01], [2.78, 2.98, 11.77], [3.17, 2.54, 7.25], [5.75, 1.1, 2.31], [7.34, 8.98, 5.86], [12.21, 13.69, 1.77], [0.12, 6.97, 10.29], [7.65, 10.83, 9.15], [11.84, 11.38, 11.24], [0.44, 3.0, 14.55], [14.01, 5.09, 2.44], [10.66, 14.56, 9.39], [9.67, 11.3, 2.85], [6.54, 4.31, 7.91], [9.28, 2.43, 11.52], [11.97, 5.52, 8.41], [11.47, 2.51, 1.56], [1.48, 9.87, 2.14], [8.06, 13.92, 4.68], [0.8, 4.74, 5.61], [5.75, 1.51, 5.78], [6.36, 12.06, 2.29], [1.25, 6.34, 13.8], [8.97, 14.43, 1.05], [8.46, 7.31, 9.14], [4.22, 9.13, 4.59], [11.21, 0.58, 4.79], [0.18, 3.39, 8.99], [6.3, 0.83, 13.36], [12.78, 10.23, 2.58], [8.1, 3.2, 0.2], [2.58, 3.19, 2.85]], "Te": [[1.95, 10.77, 7.42], [10.75, 6.61, 2.16], [13.31, 6.97, 6.99], [3.05, 13.03, 3.84], [3.87, 11.11, 14.61], [12.62, 8.02, 13.65], [6.82, 8.54, 12.43], [8.62, 6.46, 3.85], [3.44, 12.67, 8.84], [4.12, 8.37, 0.29], [3.11, 0.13, 0.07], [0.3, 12.94, 4.67], [6.5, 11.86, 14.54], [0.53, 13.98, 0.69], [1.89, 9.59, 11.31], [1.39, 14.41, 9.57], [3.78, 11.56, 11.6], [6.64, 0.41, 9.16], [9.25, 9.8, 12.43], [10.63, 10.07, 6.6], [10.72, 7.62, 11.66], [0.33, 11.67, 13.94], [12.7, 9.34, 8.2]]}}, "density": {"method": "The volume that VASP's r²SCAN+rVV10 gave after the learned potential's quench.", "known_error": "It was about 4% under the measured density in 32 chalcogenide glasses and films.", "g_per_cm3": 3.41}, "thermal_conductivity": {"method": "Calculated by the harmonic theory of Allen and Feldman, in r²SCAN+rVV10 without spin, by our plane-wave PAW DFT code. That relaxed the cell's atoms again at its volume, to 0.003 eV/Å, and found its force constants by perturbation theory, at 300 eV and Γ. They were interpolated to 4×4×4 wavevectors, with the long-ranged forces of the Born charges. A mode's diffusivity sums its couplings to the others by the heat flux, and we gave that sum's delta function a Gaussian's standard deviation of 0.52 meV, which is four spacings of the lower half of the modes. The modes have Bose–Einstein statistics, and the structure is frozen at every temperature. Anharmonicity, the long free paths of sound waves, any electrons' heat and a film's interfaces are left out.", "known_error": "It usually reads low, and it failed its check on changes. For about 35 chalcogenide glasses and films at room temperature, it gave a median of about 0.75 of the measured value, and 0.6 to 1.15 for eight in ten. Most bulk selenides read about 0.7, as did Ge₂Sb₂Te₅, the best-measured film, while one laboratory's films and two Te-rich glasses mostly read high. It followed the changes among bulk Ge–Ga–Se glasses, but among like tellurides it did worse than assuming none. Other temperatures are unchecked, and many such glasses soften or crystallise below 600 K.", "at_300_k_w_per_m_k": 0.145, "along_x_y_and_z_at_300_k_w_per_m_k": [0.194, 0.115, 0.125], "by_temperature_w_per_m_k": {"100 K": 0.121, "150 K": 0.132, "200 K": 0.139, "250 K": 0.142, "300 K": 0.145, "400 K": 0.147, "500 K": 0.148, "600 K": 0.149}}, "dielectric_response": {"method": "Perturbation theory in r²SCAN+rVV10 by our DFT code, on one shifted k-point, with the ions' part from the harmonic modes at Γ. One soft mode can dominate that part in a cell.", "known_error": "These weren't checked against measurements, and defect levels in a quenched cell's gap can inflate them. In 99 chalcogenide cells the electronic constant was a median 6% above that of a method in VASP, and the static one 9%.", "electronic_dielectric_constant": 5.68, "static_dielectric_constant": 8.73, "mean_born_charges_e": {"Ge": 2.55, "S": -1.42, "Te": 0.09}}, "run_times": ["r²SCAN+rVV10 relaxation, perturbation theory with a field and Allen–Feldman sums in our DFT code (100 atoms): 876 s on 16 vCPUs (AMD EPYC)."]}